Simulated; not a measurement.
{"formula": "LaAc2P3", "space_group": "Immm", "property": "relaxed structure and formation energy", "method": {"name": "r²SCAN+rVV10", "program": "dft", "known_error": "On compounds with a large volume per atom in our tests, it missed measured formation enthalpies by 0.06 eV per atom and volumes by 1.7% on average."}, "notes": ["A learned potential took the relaxation's first steps, and DFT finished it. No distortion of lower symmetry was looked for, except any that an order of spins or orbitals brings, so the crystal may be unstable against one.", "The values with spin–orbit coupling rest on a further run, with no atom moved. All the others leave it out.", "The hull is built from a list of measured and predicted phases of these elements, in the same method. Most of those were relaxed by a learned potential and then loosely by DFT, which in a few left the potential's cell as it was.", "A label such as P1 counts that element's sites, in the structure's order.", "The formation energy is relative to double hcp La, fcc Ac and black P (measured enthalpies usually start from red P or else from white P, which lies higher).", "Our list of phases has no other structure of this formula, so none was compared.", "Actinium has no stable isotope, so this crystal is radioactive."], "caution": "Some of these results are doubtful; see the notes after them.", "structure": {"cell": {"a": 4.39, "b": 6.217, "c": 13.176}, "sites": [["La", "2a", 0, 0, 0], ["Ac", "4i", 0, 0, 0.3332], ["P", "2d", 0.5, 0, 0.5], ["P", "4j", 0.5, 0, 0.1611]], "relaxed_in": "r²SCAN+rVV10", "before_relaxation": {"source": "a calculated one from the Alexandria database", "space_group": "Immm", "cell": {"a": 4.394, "b": 6.216, "c": 13.176}, "sites": [["La", "2a", 0, 0, 0], ["Ac", "4i", 0, 0, 0.3332], ["P", "2d", 0.5, 0, 0.5], ["P", "4j", 0.5, 0, 0.161]]}}, "values": {"formation_energy_eV_per_atom": -1.76, "energy_above_hull_meV_per_atom": 10, "cohesive_energy_eV_per_atom": 5.52, "band_gap_eV": 0.24, "gap_is_direct": false, "least_direct_gap_eV": 0.37, "density_g_per_cm3": 6.33, "volume_Å3_per_atom": 29.97, "magnetic_order": "none", "formation_energy_with_spin_orbit_eV_per_atom": -1.76, "band_gap_with_spin_orbit_eV": 0.18, "least_direct_gap_with_spin_orbit_eV": 0.2, "dimensions_of_bonding": 3, "is_polar": false, "nearest_neighbours_Å": {"La–P": 3.05, "Ac–P": 3.11}, "neighbours": {"La": "6 P (4 at 3.05 and 2 at 3.11 Å) [LaP₆ octahedron]", "Ac": "6 P (4 at 3.11 and 2 at 3.16 Å) [AcP₆ octahedron]", "P1": "4 Ac at 3.11 Å and 2 La at 3.11 Å", "P2": "2 La at 3.05 Å and 4 Ac (2 at 3.11 and 2 at 3.16 Å)"}, "lowest_mixture_of_other_formulas": [{"formula": "AcP", "space_group": "Fm-3m", "share_of_atoms": 0.667, "formation_energy_eV_per_atom": -1.746, "structure_is_by_analogy": true}, {"formula": "LaP", "space_group": "Fm-3m", "share_of_atoms": 0.333, "formation_energy_eV_per_atom": -1.819, "structure_is_from": "the Materials Project"}], "energy_above_that_mixture_meV_per_atom": 10}, "notes_on_the_results": {"notes": ["With a gap as narrow as this crystal's, r²SCAN+rVV10 can put the wrong valley lowest, as it does in Ge.", "Through its 6 P, La shares edges with 2 La and 10 Ac, and corners with 2 La (La–P–La 180°) and 4 Ac. Through its 6 P, Ac shares edges with 5 La and 7 Ac, and corners with 2 La and 4 Ac (Ac–P–Ac 177 to 180°).", "No moments survive from a start with parallel spins.", "The band gap is indirect, from Γ to the zone-boundary point k = (0, 0, 1). The least direct gap lies at the zone-boundary point k = (0.5, 0, 0.5). Here k is in the reciprocal axes of the conventional cell.", "Spin–orbit coupling changes the gap by at most a third, and on average narrows the direct gaps by under a third of the least one, so the bands are taken not to be inverted by it.", "In r²SCAN+rVV10, a gap as narrow as this crystal's is often half the real one, or less."]}, "run_times": {"relaxation_and_ground_state": ["The learned potential PET-MAD, first guess at the structure, which DFT may not use (6 atoms): 12 s on 4 vCPUs (AMD EPYC).", "r²SCAN+rVV10 single point, 5 runs (6 atoms): from 12 s (64 k-points, light settings) to 44 s (48 k-points, spin-polarised) on 4 vCPUs (Intel Xeon), summing to 1.9 min.", "r²SCAN+rVV10 relaxation (6 atoms, 120 k-points, 8 steps): 2.0 min on 4 vCPUs (Intel Xeon).", "r²SCAN+rVV10 single point with band energies, 3 runs (6 atoms, 135 k-points): from 15 s (bands at 5 k-points) to 43 s (bands at 110 k-points) on 4 vCPUs (Intel Xeon), summing to 86 s.", "r²SCAN+rVV10+SOC single point with band energies, 2 runs (6 atoms, 64 k-points): 47 s (bands at 8 k-points) and 55 s (with a search for the band edges over many further k-points) on 16 vCPUs.", "Together these used 49 vCPU-minutes."]}}